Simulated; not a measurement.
{"formula": "RbCoBr3", "space_group": "P6_3/mmc", "property": "electric field gradients and quadrupole couplings", "method": {"name": "r²SCAN+U+rVV10 (U = 2.3 eV on Co)", "program": "dft", "known_error": "In our tests on 74 crystals, none a known magnet or with a U, 83 quadrupole couplings lay typically 10% from the measured ones, but small ones can be far off, and in four salts with nearly degenerate d orbitals Fe's Mössbauer splittings were mostly 1.6 to 3 times too large."}, "notes": ["The gradients are for atoms at rest. Vzz is the tensor's principal value of largest size. A coupling is the size of eQVzz/h, for the isotope's tabulated quadrupole moment Q (Stone, IAEA, INDC(NDS)-0833, 2021).", "The gradients are those of the magnetic state, whose order, uneven filling of the orbitals or slight distortion can give a site a gradient or an asymmetry that the structure's symmetry forbids. Where it makes a site's atoms differ, the largest is given. An NQR line leaves out the hyperfine field of that order, which would split it.", "The remaining notes are on the crystal's structure and ground state.", "In our tests on five chlorides and bromides, the gap in r²SCAN with a U was up to 1.5 eV too narrow.", "r²SCAN+U+rVV10 can choose the wrong magnetic order, or give one to a crystal that really has none."], "caution": "The crystal's structure or ground state is in some doubt; see the notes after the results.", "structure": {"cell": {"a": 7.347, "c": 6.195}, "sites": [["Rb", "2c", "1/3", "2/3", 0.25], ["Co", "2a", 0, 0, 0], ["Br", "6h", 0.836, 0.672, 0.25]], "relaxed_in": "r²SCAN+U+rVV10 (U = 2.3 eV on Co)", "starting_structure": "a calculated one from the Materials Project"}, "values": {"sites": {"Rb": {"Vzz_1e21_V_per_m2": 1.59, "asymmetry": 0.0, "isotope": "87Rb", "quadrupole_coupling_size_MHz": 5.14, "highest_NQR_line_MHz": 2.57}, "Co": {"Vzz_1e21_V_per_m2": 8.13, "asymmetry": 0.0, "isotope": "59Co", "quadrupole_coupling_size_MHz": 82.6, "highest_NQR_line_MHz": 17.7}, "Br": {"Vzz_1e21_V_per_m2": -16.4, "asymmetry": 0.49, "Vzz_axis": "at right angles to c", "isotope": "79Br", "quadrupole_coupling_size_MHz": 122, "highest_NQR_line_MHz": 63.7}}}, "ground_state": {"method": "r²SCAN+U+rVV10", "program": "dft", "energy_above_hull_meV_per_atom": 4, "magnetic_order": "antiferromagnetic"}, "notes_on_the_results": {"notes": ["By Löwdin's projections, Br's p orbital along the axis of Vzz holds 1.96 electrons, and the two across it 1.83 each on average. These counts move charge from anions to cations, so they compare only between sites with like neighbours, and to about 0.03 electron. In our tests an imbalance of under 0.2 electron followed the gradient poorly.", "The remaining notes are on the crystal's structure and ground state.", "The electrons with a U may settle in several states, and this is the lowest that a search found in this cell."]}, "run_times": {"this_property": ["r²SCAN+U+rVV10 single point with electric field gradients (20 atoms, 108 k-points, spin-polarised): 43 s on 16 vCPUs (Intel Xeon).", "r²SCAN+U+rVV10 single point (20 atoms, 108 k-points, spin-polarised): 48 s on 16 vCPUs (Intel Xeon).", "Together these used 24 vCPU-minutes."]}}